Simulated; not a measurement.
{"formula": "NbIr5Al4", "space_group": "P4/mmm", "property": "electric field gradients and quadrupole couplings", "method": {"name": "r²SCAN", "program": "dft", "known_error": "These runs use's own PAW data, which differ from the ground state's."}, "notes": ["The gradients are for atoms at rest. Vzz is the tensor's principal value of largest size. A coupling is the size of eQVzz/h, for the isotope's tabulated quadrupole moment Q (Stone, IAEA, INDC(NDS)-0833, 2021). A site's number counts its element's sites in the structure's order.", "Spin–orbit coupling is left out, which can move the gradients at and beside Ir. In our tests it moved some heavy elements' by next to nothing, and Bi's in Bi₂Se₃ by over half."], "caution": "Some of these results are doubtful; see the notes after them.", "values": {"sites": {"Nb": {"Vzz_1e21_V_per_m2": 0.52, "asymmetry": 0.0, "isotope": "93Nb", "quadrupole_coupling_size_MHz": 4.0, "highest_NQR_line_MHz": 0.666}, "Ir1": {"Vzz_1e21_V_per_m2": 6.06, "asymmetry": 0.0, "Vzz_axis": "along c", "isotope": "191Ir", "quadrupole_coupling_size_MHz": 120, "highest_NQR_line_MHz": 59.8}, "Ir2": {"Vzz_1e21_V_per_m2": 2.19, "asymmetry": 0.0, "Vzz_axis": "along c", "isotope": "191Ir", "quadrupole_coupling_size_MHz": 43.3, "highest_NQR_line_MHz": 21.7}, "Ir3": {"Vzz_1e21_V_per_m2": 5.64, "asymmetry": 0.0, "Vzz_axis": "along c", "isotope": "191Ir", "quadrupole_coupling_size_MHz": 111, "highest_NQR_line_MHz": 55.7}, "Al1": {"Vzz_1e21_V_per_m2": -0.18, "asymmetry": 0.0, "isotope": "27Al", "quadrupole_coupling_size_MHz": 0.634, "highest_NQR_line_MHz": 0.19}, "Al2": {"Vzz_1e21_V_per_m2": 0.04, "asymmetry": 0.0, "isotope": "27Al", "quadrupole_coupling_size_MHz": 0.157, "highest_NQR_line_MHz": 0.047}}}, "structure": {"cell": {"a": 2.94, "c": 16.068}, "sites": [["Nb", "1a", 0, 0, 0], ["Ir", "1d", 0.5, 0.5, 0.5], ["Ir", "2h", 0.5, 0.5, 0.1199], ["Ir", "2h", 0.5, 0.5, 0.3116], ["Al", "2g", 0, 0, 0.2128], ["Al", "2g", 0, 0, 0.4047]], "relaxed_in": "r²SCAN", "starting_structure": "a calculated one from the Alexandria database"}, "ground_state": {"method": "r²SCAN", "program": "dft", "energy_above_hull_meV_per_atom": 0, "magnetic_order": "none"}, "notes_on_the_results": {"notes": ["At Ir1, a coarser mesh of k-points changes the gradient by 6%.", "By Löwdin's projections in the DFT code, Ir1's d orbitals hold 8.19 electrons, and dxy + dx²−y² − (dxz + dyz)/2 − dz² is +0.01, with z along the axis of Vzz; Ir2's d orbitals hold 8.06 electrons, and dxy + dx²−y² − (dxz + dyz)/2 − dz² is −0.06, with z along the axis of Vzz; Ir3's d orbitals hold 8.20 electrons, and dxy + dx²−y² − (dxz + dyz)/2 − dz² is −0.02, with z along the axis of Vzz. These counts move charge from anions to cations, so they compare only between sites with like neighbours, and to about 0.03 electron. A positive imbalance makes Vzz more positive, but uneven p orbitals, which aren't counted, often outweigh it.", "The gradient at Ir1, Ir2 and Ir3 is less sure than the known error says.", "At Nb, Al1 and Al2, a coarser mesh of k-points may change the gradient by up to a quarter, or by 0.04 × 10²¹ V/m² where it is small."]}, "run_times": {"this_property": ["r²SCAN single point with electric field gradients (10 atoms, 2,904 k-points): 54 s on 4 vCPUs (Intel Xeon).", "r²SCAN single point with electric field gradients on a coarser k-mesh as a check (10 atoms, 1,350 k-points): 52 s on 4 vCPUs (Intel Xeon).", "r²SCAN single point (10 atoms, 676 k-points): 20 s on 4 vCPUs (AMD EPYC).", "Together these used 8.4 vCPU-minutes."]}}